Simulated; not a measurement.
{"material": "amorphous Ta₂O₅ on monolayer WSe₂", "family": "amorphous insulators on monolayer channels", "design": {"channel": "WSe2", "host": "Ta", "guest": null, "share": 0.2, "nitrogen": 0}, "what": "one periodic stack of amorphous Ta₂O₅ and monolayer WSe₂, with two interfaces", "formula": "Ta34W12H8O89Se24", "method": "A stack is periodic, with one perfect trigonal prismatic sheet of 12 formula units between the two faces of a film of the insulator. The film was melted and quenched alone by the learned potential PET-MAD, with every mass set to 25 u, and four hydrogens on each face, which extra anions balance (two H₂O in an oxide). Restraints kept it within 21 Å, the anions apart, and each hydrogen on an anion near its face. That potential, with D3's dispersion, laid the sheet on the film and set the stack's height. Then r²SCAN+rVV10 relaxed its atoms for up to about eight steps at Γ, and r²SCAN at one other k-point lined up the sheet and the film's middle by the potentials at their atoms. The insulator's edges are medians over 6 cells of the glass alone, which PET-MAD quenched and r²SCAN relaxed. They are from PBE0 with 1/ε∞ of exact exchange, in one snapshot of PET-MAD's zero-point and 300 K vibrations. The sheet is cut from the 2H crystal, as r²SCAN+rVV10 relaxes that. Its edges are the free sheet's in HSE06, each moved as spin–orbit coupling moves r²SCAN's. The code is our DFT code, but for the crystal, the spin–orbit shifts and the glass's ε∞, which are VASP's.", "check_against_measurements": {"summary": "This method failed its check, against 20 barriers for holes by photoemission on MoS₂ and WS₂ of one or more layers. A change of insulator was 1.31 eV off (root mean square), where 0.5 was allowed and predicting no change gives 1.28. The values were 1.0 eV off, and the worst, one each of TiO₂ and ZnO, 2.5 eV. Three changes of channel on silica were 0.95 eV off, against 0.57. Six conduction edges by internal photoemission were from 0.4 eV too low to 1.4 eV too high. These figures are from before hydrogen was tethered to the anions in the melt. The channel's gap, which the barrier for electrons subtracts, is unchecked, as are the density, the permittivity and the bonds.", "properties": {}}, "caveats": ["The barriers rest on the dipoles of the film's faces, which the potential and the assumed amount of hydrogen set, and the standard errors leave that out. The potential feels no long-range field, and nothing keeps a film unpolarised. So a stack's barriers are for the film's middle, between faces whose own can differ by 2 eV. An insulator that is grown on a sheet may meet it quite differently, and its screening of the sheet's gap isn't included.", "A stack has a gap if r²SCAN gives it over 0.3 eV at its one k-point. The others are averaged in, and the mean is unsound if they are the majority.", "By our own rule, a cell is partly crystallised if its cations' strongest Bragg peak is over half a perfect crystal's. Glassy ones have 0.15 to 0.4 of it, and some lie between.", "The hybrid's gaps of these glasses can miss those of real films by about 2 eV either way. Silica's is 9.9 eV against a measured 8.9 (Afanas'ev and Stesmans, 2000).", "The quick quench leaves defects in some films, such as molecules of water, or silicon with under four anions."], "this_stack": {"electron_barrier_ev": -0.237, "hole_barrier_ev": 4.153, "r2scan_gap_at_one_k_point_ev": 1.186}, "mean_of_all_stacks": {"electron_barrier_ev": 0.277, "hole_barrier_ev": 3.639, "percent_with_a_gap": 100.0}, "partly_crystallised": false, "strongest_bragg_peak_of_the_cations": 0.23, "closest_pair_across_without_hydrogen": {"atoms": "Se–O", "angstrom": 3.0}, "hydrogens_on_no_anion": 0, "quench_ps": 14.4, "structure_from_learned_potential": {"lattice_angstrom": [[11.424, 0.0, 0.0], [-5.712, 9.894, 0.0], [0.0, 0.0, 25.981]], "sites_fractional": [["W", 0.1553, 0.6539, 0.0773], ["Se", 0.8218, 0.3203, 0.0134], ["Se", 0.8218, 0.3208, 0.1415], ["W", 0.3225, 0.9874, 0.0771], ["Se", 0.9884, 0.6537, 0.0136], ["Se", 0.9884, 0.6532, 0.1416], ["W", 0.1555, 0.1536, 0.0773], ["Se", 0.8225, 0.8193, 0.0145], ["Se", 0.822, 0.8194, 0.1417], ["W", 0.3217, 0.4875, 0.0771], ["Se", 0.9886, 0.1533, 0.0134], ["Se", 0.9889, 0.1544, 0.141], ["W", 0.488, 0.8197, 0.0775], ["Se", 0.155, 0.4872, 0.0132], ["Se", 0.1552, 0.4875, 0.1412], ["W", 0.4877, 0.3203, 0.0767], ["Se", 0.1551, 0.9867, 0.0133], ["Se", 0.1573, 0.9875, 0.141], ["W", 0.6544, 0.6529, 0.0775], ["Se", 0.321, 0.3202, 0.0128], ["Se", 0.322, 0.321, 0.1408], ["W", 0.823, 0.9866, 0.0778], ["Se", 0.4889, 0.654, 0.0132], ["Se", 0.488, 0.6535, 0.1414], ["W", 0.6551, 0.1544, 0.0775], ["Se", 0.3223, 0.8205, 0.0133], ["Se", 0.3219, 0.8209, 0.1413], ["W", 0.8216, 0.487, 0.0774], ["Se", 0.4889, 0.1543, 0.0134], ["Se", 0.4882, 0.1542, 0.1413], ["W", 0.9896, 0.8203, 0.0779], ["Se", 0.6555, 0.4873, 0.013], ["Se", 0.6533, 0.4855, 0.1403], ["W", 0.9889, 0.3209, 0.0773], ["Se", 0.6567, 0.9869, 0.0143], ["Se", 0.6553, 0.9872, 0.1413], ["O", 0.6907, 0.9876, 0.8564], ["O", 0.8299, 0.3343, 0.5398], ["O", 0.9095, 0.4256, 0.7532], ["O", 0.0793, 0.4329, 0.619], ["O", 0.5873, 0.5537, 0.4154], ["O", 0.7602, 0.5373, 0.2425], ["O", 0.782, 0.6063, 0.3483], ["Ta", 0.2404, 0.9365, 0.3187], ["O", 0.7177, 0.8731, 0.3248], ["Ta", 0.3656, 0.2093, 0.7982], ["Ta", 0.66, 0.4891, 0.2978], ["O", 0.9237, 0.2801, 0.4399], ["O", 0.4929, 0.1566, 0.5552], ["Ta", 0.4827, 0.0962, 0.6268], ["Ta", 0.4006, 0.0884, 0.4953], ["O", 0.7275, 0.4853, 0.7118], ["O", 0.59, 0.0189, 0.5983], ["O", 0.1831, 0.593, 0.7159], ["Ta", 0.5833, 0.9476, 0.7271], ["O", 0.5792, 0.7584, 0.5971], ["O", 0.7768, 0.5331, 0.4948], ["O", 0.2282, 0.7742, 0.353], ["Ta", 0.9263, 0.8758, 0.5096], ["Ta", 0.5915, 0.7101, 0.6694], ["O", 0.6952, 0.2435, 0.8197], ["O", 0.8707, 0.9335, 0.9049], ["Ta", 0.4179, 0.5488, 0.575], ["O", 0.0713, 0.4406, 0.3674], ["O", 0.2769, 0.7758, 0.605], ["Ta", 0.0102, 0.2393, 0.6122], ["O", 0.3437, 0.6141, 0.3909], ["Ta", 0.544, 0.4056, 0.6834], ["O", 0.3073, 0.2548, 0.266], ["O", 0.9315, 0.215, 0.6776], ["O", 0.4181, 0.4145, 0.8081], ["Ta", 0.0331, 0.2594, 0.382], ["O", 0.8822, 0.788, 0.8268], ["O", 0.0513, 0.8166, 0.2924], ["Ta", 0.9732, 0.6846, 0.8323], ["O", 0.3673, 0.6036, 0.6453], ["O", 0.517, 0.6177, 0.5132], ["O", 0.4801, 0.9959, 0.688], ["O", 0.142, 0.3214, 0.2478], ["O", 0.0685, 0.0504, 0.5086], ["O", 0.5899, 0.8052, 0.4269], ["O", 0.4037, 0.0803, 0.3592], ["O", 0.3147, 0.433, 0.4618], ["Ta", 0.1166, 0.1471, 0.2821], ["O", 0.6982, 0.3758, 0.4085], ["O", 0.7909, 0.5274, 0.8231], ["O", 0.5056, 0.507, 0.2862], ["O", 0.511, 0.0238, 0.9118], ["O", 0.5398, 0.5209, 0.6277], ["O", 0.8746, 0.0043, 0.7889], ["Ta", 0.705, 0.9523, 0.3861], ["O", 0.9796, 0.5935, 0.4106], ["O", 0.889, 0.7668, 0.4512], ["Ta", 0.7403, 0.3969, 0.7729], ["O", 0.58, 0.2713, 0.6497], ["O", 0.3235, 0.9601, 0.2603], ["O", 0.3046, 0.0533, 0.635], ["Ta", 0.9423, 0.1689, 0.7479], ["O", 0.4886, 0.9366, 0.7914], ["O", 0.7044, 0.0559, 0.4944], ["O", 0.528, 0.552, 0.7235], ["Ta", 0.629, 0.9193, 0.5517], ["O", 0.1202, 0.2123, 0.4307], ["O", 0.3563, 0.285, 0.6843], ["O", 0.7723, 0.8798, 0.5251], ["O", 0.059, 0.2805, 0.53], ["O", 0.0793, 0.1367, 0.7261], ["Ta", 0.8116, 0.5721, 0.418], ["O", 0.0466, 0.3268, 0.7853], ["O", 0.1613, 0.0525, 0.3296], ["O", 0.0736, 0.7902, 0.8905], ["Ta", 0.4559, 0.586, 0.788], ["O", 0.2675, 0.9096, 0.5086], ["O", 0.2177, 0.3367, 0.3453], ["O", 0.0371, 0.5485, 0.8481], ["O", 0.4337, 0.1261, 0.8382], ["O", 0.5054, 0.7467, 0.7344], ["O", 0.2714, 0.0804, 0.7465], ["O", 0.3169, 0.365, 0.5592], ["O", 0.9707, 0.153, 0.322], ["O", 0.6143, 0.3073, 0.3137], ["O", 0.8525, 0.1154, 0.5764], ["O", 0.9531, 0.7975, 0.5709], ["Ta", 0.259, 0.7384, 0.531], ["O", 0.5355, 0.3059, 0.7563], ["Ta", 0.0956, 0.5239, 0.7834], ["Ta", 0.584, 0.1995, 0.375], ["O", 0.7674, 0.7254, 0.6686], ["O", 0.058, 0.6293, 0.5412], ["Ta", 0.2109, 0.2673, 0.4951], ["O", 0.5302, 0.1263, 0.4469], ["O", 0.666, 0.0922, 0.3662], ["O", 0.2862, 0.5697, 0.8021], ["O", 0.8711, 0.0446, 0.4121], ["O", 0.2166, 0.6697, 0.4618], ["O", 0.0436, 0.6621, 0.6526], ["O", 0.6816, 0.9035, 0.6776], ["O", 0.8066, 0.5483, 0.6064], ["O", 0.0703, 0.6988, 0.7746], ["Ta", 0.8688, 0.2137, 0.5055], ["Ta", 0.8724, 0.5172, 0.5473], ["Ta", 0.1919, 0.6103, 0.6453], ["O", 0.7412, 0.1042, 0.7469], ["O", 0.3081, 0.5906, 0.2722], ["Ta", 0.9324, 0.7368, 0.6409], ["Ta", 0.3066, 0.424, 0.2843], ["O", 0.3315, 0.1985, 0.4807], ["O", 0.282, 0.5868, 0.5516], ["Ta", 0.1925, 0.0961, 0.6822], ["Ta", 0.4743, 0.6041, 0.4402], ["Ta", 0.7804, 0.8808, 0.8406], ["O", 0.2129, 0.1819, 0.8377], ["O", 0.4614, 0.839, 0.5204], ["O", 0.6039, 0.715, 0.8283], ["O", 0.049, 0.9095, 0.6701], ["Ta", 0.5776, 0.0657, 0.843], ["O", 0.0152, 0.9945, 0.2398], ["Ta", 0.1795, 0.6208, 0.3927], ["O", 0.1186, 0.1679, 0.6264], ["H", 0.016, 0.7248, 0.2812], ["H", 0.7982, 0.9012, 0.3045], ["H", 0.0163, 0.9127, 0.2539], ["H", 0.3702, 0.6854, 0.2762], ["H", 0.1856, 0.2482, 0.843], ["H", 0.1405, 0.7778, 0.9084], ["H", 0.5497, 0.9834, 0.9337], ["H", 0.9427, 0.9137, 0.9109]]}, "structure_after_r2scan": {"lattice_angstrom": [[11.424, 0.0, 0.0], [-5.712, 9.894, 0.0], [0.0, 0.0, 25.981]], "sites_fractional": [["W", 0.1176, 0.6189, 0.0856], ["Se", 0.7837, 0.2857, 0.0213], ["Se", 0.784, 0.2856, 0.1501], ["W", 0.2852, 0.9524, 0.0852], ["Se", 0.9505, 0.6185, 0.0214], ["Se", 0.951, 0.6187, 0.1501], ["W", 0.1168, 0.1187, 0.0854], ["Se", 0.7839, 0.7846, 0.0219], ["Se", 0.7849, 0.7859, 0.1504], ["W", 0.2835, 0.4521, 0.0857], ["Se", 0.9505, 0.119, 0.0211], ["Se", 0.9508, 0.1196, 0.1498], ["W", 0.4501, 0.785, 0.0856], ["Se", 0.1174, 0.4523, 0.0212], ["Se", 0.117, 0.4524, 0.15], ["W", 0.4503, 0.2852, 0.0855], ["Se", 0.1172, 0.9518, 0.0211], ["Se", 0.1191, 0.9518, 0.149], ["W", 0.6177, 0.6186, 0.086], ["Se", 0.2836, 0.2856, 0.0213], ["Se", 0.2833, 0.2849, 0.1497], ["W", 0.7847, 0.9523, 0.0857], ["Se", 0.451, 0.6185, 0.0216], ["Se", 0.4508, 0.6185, 0.15], ["W", 0.6168, 0.1195, 0.0856], ["Se", 0.2841, 0.7852, 0.021], ["Se", 0.2841, 0.7858, 0.15], ["W", 0.7838, 0.4521, 0.0858], ["Se", 0.4506, 0.1197, 0.0211], ["Se", 0.4504, 0.1191, 0.1502], ["W", 0.9508, 0.785, 0.0857], ["Se", 0.6173, 0.4523, 0.0214], ["Se", 0.6163, 0.451, 0.15], ["W", 0.9506, 0.2857, 0.0855], ["Se", 0.6172, 0.9521, 0.0217], ["Se", 0.6174, 0.9524, 0.1497], ["O", 0.6933, 0.9877, 0.8503], ["O", 0.8502, 0.3376, 0.5371], ["O", 0.9232, 0.4402, 0.7438], ["O", 0.0861, 0.4395, 0.6166], ["O", 0.5577, 0.5258, 0.4035], ["O", 0.7372, 0.534, 0.2619], ["O", 0.7988, 0.6458, 0.3592], ["Ta", 0.2692, 0.9625, 0.3291], ["O", 0.7319, 0.8916, 0.319], ["Ta", 0.3759, 0.2192, 0.7932], ["Ta", 0.646, 0.5082, 0.3178], ["O", 0.9135, 0.2917, 0.4349], ["O", 0.4422, 0.1053, 0.5432], ["Ta", 0.4707, 0.0912, 0.6155], ["Ta", 0.4028, 0.0893, 0.4718], ["O", 0.7334, 0.4814, 0.6998], ["O", 0.5979, 0.0319, 0.5939], ["O", 0.1984, 0.6061, 0.7062], ["Ta", 0.5813, 0.9523, 0.7208], ["O", 0.5934, 0.7582, 0.589], ["O", 0.8019, 0.5401, 0.4896], ["O", 0.2777, 0.8015, 0.3572], ["Ta", 0.9466, 0.8892, 0.5104], ["Ta", 0.5967, 0.7152, 0.6637], ["O", 0.7114, 0.2517, 0.8097], ["O", 0.8533, 0.906, 0.9052], ["Ta", 0.4294, 0.5579, 0.5685], ["O", 0.083, 0.4571, 0.362], ["O", 0.2922, 0.7965, 0.5943], ["Ta", 0.0094, 0.243, 0.6108], ["O", 0.3471, 0.5859, 0.3693], ["Ta", 0.5456, 0.4052, 0.6766], ["O", 0.3332, 0.3059, 0.2777], ["O", 0.9328, 0.22, 0.6762], ["O", 0.428, 0.4219, 0.8019], ["Ta", 0.0397, 0.2773, 0.3823], ["O", 0.892, 0.8007, 0.8149], ["O", 0.0946, 0.8385, 0.2981], ["Ta", 0.9808, 0.6956, 0.823], ["O", 0.3864, 0.6197, 0.6412], ["O", 0.5138, 0.6133, 0.5042], ["O", 0.4847, 0.008, 0.6808], ["O", 0.148, 0.3478, 0.2683], ["O", 0.0924, 0.0611, 0.514], ["O", 0.5716, 0.7919, 0.4157], ["O", 0.4143, 0.0813, 0.39], ["O", 0.3049, 0.4266, 0.4561], ["Ta", 0.1479, 0.1805, 0.2935], ["O", 0.7606, 0.41, 0.4001], ["O", 0.8, 0.5371, 0.8125], ["O", 0.5135, 0.5521, 0.2986], ["O", 0.5452, 0.061, 0.9073], ["O", 0.5426, 0.5225, 0.6216], ["O", 0.9024, 0.0364, 0.7972], ["Ta", 0.6998, 0.9502, 0.3818], ["O", 0.0363, 0.634, 0.408], ["O", 0.9269, 0.7829, 0.453], ["Ta", 0.7519, 0.4036, 0.7639], ["O", 0.5644, 0.2716, 0.6342], ["O", 0.3777, 0.0165, 0.2773], ["O", 0.2955, 0.0517, 0.6323], ["Ta", 0.9507, 0.1787, 0.7473], ["O", 0.4925, 0.9465, 0.7858], ["O", 0.7121, 0.0613, 0.4931], ["O", 0.536, 0.5572, 0.7172], ["Ta", 0.6515, 0.9353, 0.552], ["O", 0.0803, 0.2071, 0.4417], ["O", 0.3564, 0.2882, 0.6814], ["O", 0.7894, 0.8889, 0.5225], ["O", 0.0642, 0.2876, 0.5315], ["O", 0.0809, 0.1407, 0.7239], ["Ta", 0.8624, 0.6004, 0.4171], ["O", 0.0593, 0.344, 0.7794], ["O", 0.1957, 0.0802, 0.3396], ["O", 0.0579, 0.7828, 0.8865], ["Ta", 0.4675, 0.5941, 0.7821], ["O", 0.2828, 0.898, 0.4815], ["O", 0.2183, 0.3266, 0.3592], ["O", 0.0447, 0.559, 0.8384], ["O", 0.4508, 0.1419, 0.8317], ["O", 0.5165, 0.7546, 0.7295], ["O", 0.2749, 0.0842, 0.7436], ["O", 0.3247, 0.3707, 0.5551], ["O", 0.9735, 0.1539, 0.3294], ["O", 0.5745, 0.3142, 0.3304], ["O", 0.8533, 0.1112, 0.5749], ["O", 0.969, 0.8088, 0.571], ["Ta", 0.2849, 0.7549, 0.5219], ["O", 0.5447, 0.3134, 0.7483], ["Ta", 0.1112, 0.5398, 0.7752], ["Ta", 0.6113, 0.2251, 0.3832], ["O", 0.7713, 0.7267, 0.6637], ["O", 0.0798, 0.6387, 0.5288], ["Ta", 0.2142, 0.2676, 0.4945], ["O", 0.589, 0.2019, 0.4569], ["O", 0.6733, 0.1043, 0.3668], ["O", 0.2975, 0.5812, 0.7947], ["O", 0.8485, 0.0193, 0.4184], ["O", 0.2748, 0.6571, 0.4551], ["O", 0.0604, 0.671, 0.6441], ["O", 0.6759, 0.9082, 0.6678], ["O", 0.8253, 0.555, 0.5993], ["O", 0.0872, 0.7162, 0.767], ["Ta", 0.883, 0.216, 0.4993], ["Ta", 0.8965, 0.5218, 0.5425], ["Ta", 0.2079, 0.6219, 0.6354], ["O", 0.7456, 0.0956, 0.7431], ["O", 0.3142, 0.6125, 0.266], ["Ta", 0.9406, 0.7395, 0.6391], ["Ta", 0.3171, 0.466, 0.3013], ["O", 0.3296, 0.1998, 0.4697], ["O", 0.286, 0.5937, 0.5536], ["Ta", 0.1944, 0.0987, 0.6803], ["Ta", 0.4624, 0.5939, 0.4306], ["Ta", 0.7894, 0.8867, 0.838], ["O", 0.2279, 0.19, 0.8351], ["O", 0.4816, 0.8474, 0.5186], ["O", 0.6146, 0.7205, 0.8222], ["O", 0.0495, 0.9081, 0.6711], ["Ta", 0.5921, 0.0769, 0.837], ["O", 0.0486, 0.0297, 0.2497], ["Ta", 0.2049, 0.6354, 0.3884], ["O", 0.1172, 0.1715, 0.6255], ["H", 0.0717, 0.7582, 0.2785], ["H", 0.8197, 0.9355, 0.3024], ["H", 0.0472, 0.9456, 0.2591], ["H", 0.395, 0.6995, 0.2626], ["H", 0.1971, 0.2494, 0.8473], ["H", 0.1119, 0.7663, 0.9107], ["H", 0.5749, 0.0191, 0.9327], ["H", 0.9245, 0.8886, 0.916]]}, "definitions": "The barrier for holes is the channel's valence edge less the insulator's, and that for electrons is the insulator's conduction edge less the channel's. By our own rule, the glass's valence edge passes over one filled level for every 20 anions, which in oxides usually puts it 0.2 to 0.7 eV under the highest, and with nitrogen can put it further. Its conduction edge passes over up to as many empty levels that are spread over fewer than ten atoms.", "run_times": ["r²SCAN and HSE06 on the channel in our DFT code, 2 runs (3 to 12 atoms): 24 to 45 s each on 16 vCPUs (AMD EPYC, Intel Xeon).", "melt, quench and vibrations of the glass with PET-MAD, 6 runs (98 atoms): 900 to 1,981 s each on 4 vCPUs (AMD EPYC, Intel Xeon).", "r²SCAN relaxation of the glass in our DFT code, 6 runs (98 atoms): 135 to 507 s each on 16 vCPUs (AMD EPYC, Intel Xeon).", "levels of the glass in our DFT code, once with HSE06 and twice with dielectric-dependent PBE0, 6 runs (98 atoms): 205 to 414 s each on 16 vCPUs (AMD EPYC).", "melt and quench of the film with PET-MAD, 16 runs (131 atoms): 1,099 to 2,170 s each on 4 vCPUs (AMD EPYC, Intel Xeon).", "relaxation of the sheet on the film with PET-MAD and D3, 16 runs (167 atoms): 365 to 688 s each on 4 vCPUs (AMD EPYC).", "r²SCAN+rVV10 relaxation of the stack in our DFT code, 16 runs (167 atoms): 73 to 326 s each on 16 vCPUs (AMD EPYC, Intel Xeon)."]}